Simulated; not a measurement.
{"series": "recombinative desorption, as the site's atoms change (reaction: CH₃* + H* → CH₄(g); crystal: Si; face: (111); cover of the other sites: H; site: two neighbouring top atoms)", "what_changes": "the site's atoms", "about": "These values are gathered from the members' own records, and the series may have further members that aren't given here. A pair of members is compared in the methods that have both. The methods disagree on it if two put it in opposite orders, each by more than any stated margin, and it's otherwise too close to tell if one is within that margin. Signs are counted likewise. A percentage is null where the mean size is within the margin. Agreement between methods doesn't show that they're right.", "quantities": [{"quantity": "the barrier from the lowest earlier minimum on the surface to the saddle, in eV", "methods_and_checks": ["Plane-wave PAW DFT on slabs in the DFT code, with no zero-point terms. A learned potential proposed the structures, r²SCAN+rVV10 converged them, and any other method is a single point on those. This sort of step missed our check against measurements. Against 6 measured barriers to the desorption of H₂ from Si, Ge and diamond, and of HCl and HBr from Ge, with zero-point terms added and the lowest of our mechanisms for each, r²SCAN+rVV10 was off by 0.33 eV on average (15% of their mean size), and too high in 4. On the same structures the error was 0.34 eV (15%) in HSE06-D3(BJ), 0.43 eV (19%) in rev-vdW-DF2, 0.49 eV (21%) in RPBE. Of 8 differences over 0.3 eV between those cases, r²SCAN+rVV10 had the right sign in 8, and was off by 0.63 eV (39%) on average. Most of the references rest on desorption peaks with an assumed prefactor, and are uncertain by about 15%. The largest misses, on diamond, are each for one mechanism. RPBE has no dispersion term, so can put a state that dispersion binds, as it does a large adsorbed molecule, far too high. The methods' agreement is therefore also counted without it."], "members": [{"member": "at two neighbouring top atoms (Ge–CH₃ and Ge–H)", "note": "Its own record lists a doubt.", "r²SCAN+rVV10": 2.58, "HSE06-D3(BJ)": 2.66, "rev-vdW-DF2": 2.34, "RPBE": 2.41}, {"member": "at two neighbouring top atoms (Si–CH₃ and Ge–H)", "note": "Its own record lists a doubt.", "r²SCAN+rVV10": 2.82, "HSE06-D3(BJ)": 2.87, "rev-vdW-DF2": 2.59, "RPBE": 2.65}], "agreement": {"margin": 0.03, "all methods but RPBE": {"on_each_member's_sign": {"agree": 2, "disagree": 0}, "on_each_pair's_order": {"agree": 1, "disagree": 0}}, "all methods": {"on_each_member's_sign": {"agree": 2, "disagree": 0}, "on_each_pair's_order": {"agree": 1, "disagree": 0}}, "HSE06-D3(BJ) against r²SCAN+rVV10": {"on_each_member's_sign": {"agree": 2, "disagree": 0}, "on_each_pair's_order": {"agree": 1, "disagree": 0}, "mean_difference": 0.065, "mean_absolute_difference_as_percent_of_the_mean_size": 2.4, "mean_absolute_difference_in_changes_between_members_as_percent_of_their_mean_size": 12.5}, "rev-vdW-DF2 against r²SCAN+rVV10": {"on_each_member's_sign": {"agree": 2, "disagree": 0}, "on_each_pair's_order": {"agree": 1, "disagree": 0}, "mean_difference": -0.235, "mean_absolute_difference_as_percent_of_the_mean_size": 8.7, "mean_absolute_difference_in_changes_between_members_as_percent_of_their_mean_size": 4.2}, "RPBE against r²SCAN+rVV10": {"on_each_member's_sign": {"agree": 2, "disagree": 0}, "on_each_pair's_order": {"agree": 1, "disagree": 0}, "mean_difference": -0.17, "mean_absolute_difference_as_percent_of_the_mean_size": 6.3, "mean_absolute_difference_in_changes_between_members_as_percent_of_their_mean_size": 0.0}}}, {"quantity": "the largest rise on the whole way from the reactants to the products, any desorption included, in eV", "methods_and_checks": ["Plane-wave PAW DFT on slabs in the DFT code, with no zero-point terms. A learned potential proposed the structures, r²SCAN+rVV10 converged them, and any other method is a single point on those. This sort of step missed our check against measurements. Against 6 measured barriers to the desorption of H₂ from Si, Ge and diamond, and of HCl and HBr from Ge, with zero-point terms added and the lowest of our mechanisms for each, r²SCAN+rVV10 was off by 0.33 eV on average (15% of their mean size), and too high in 4. On the same structures the error was 0.34 eV (15%) in HSE06-D3(BJ), 0.43 eV (19%) in rev-vdW-DF2, 0.49 eV (21%) in RPBE. Of 8 differences over 0.3 eV between those cases, r²SCAN+rVV10 had the right sign in 8, and was off by 0.63 eV (39%) on average. Most of the references rest on desorption peaks with an assumed prefactor, and are uncertain by about 15%. The largest misses, on diamond, are each for one mechanism. RPBE has no dispersion term, so can put a state that dispersion binds, as it does a large adsorbed molecule, far too high. The methods' agreement is therefore also counted without it."], "members": [{"member": "at two neighbouring top atoms (Ge–CH₃ and Ge–H)", "note": "Its own record lists a doubt.", "r²SCAN+rVV10": 2.58, "HSE06-D3(BJ)": 2.66, "rev-vdW-DF2": 2.34, "RPBE": 2.41}, {"member": "at two neighbouring top atoms (Si–CH₃ and Ge–H)", "note": "Its own record lists a doubt.", "r²SCAN+rVV10": 2.82, "HSE06-D3(BJ)": 2.87, "rev-vdW-DF2": 2.59, "RPBE": 2.65}], "agreement": {"margin": 0.03, "all methods but RPBE": {"on_each_member's_sign": {"agree": 2, "disagree": 0}, "on_each_pair's_order": {"agree": 1, "disagree": 0}}, "all methods": {"on_each_member's_sign": {"agree": 2, "disagree": 0}, "on_each_pair's_order": {"agree": 1, "disagree": 0}}, "HSE06-D3(BJ) against r²SCAN+rVV10": {"on_each_member's_sign": {"agree": 2, "disagree": 0}, "on_each_pair's_order": {"agree": 1, "disagree": 0}, "mean_difference": 0.065, "mean_absolute_difference_as_percent_of_the_mean_size": 2.4, "mean_absolute_difference_in_changes_between_members_as_percent_of_their_mean_size": 12.5}, "rev-vdW-DF2 against r²SCAN+rVV10": {"on_each_member's_sign": {"agree": 2, "disagree": 0}, "on_each_pair's_order": {"agree": 1, "disagree": 0}, "mean_difference": -0.235, "mean_absolute_difference_as_percent_of_the_mean_size": 8.7, "mean_absolute_difference_in_changes_between_members_as_percent_of_their_mean_size": 4.2}, "RPBE against r²SCAN+rVV10": {"on_each_member's_sign": {"agree": 2, "disagree": 0}, "on_each_pair's_order": {"agree": 1, "disagree": 0}, "mean_difference": -0.17, "mean_absolute_difference_as_percent_of_the_mean_size": 6.3, "mean_absolute_difference_in_changes_between_members_as_percent_of_their_mean_size": 0.0}}}, {"quantity": "the reaction energy, in eV", "methods_and_checks": ["Plane-wave PAW DFT on slabs in the DFT code, with no zero-point terms. A learned potential proposed the structures, r²SCAN+rVV10 converged them, and any other method is a single point on those. This sort of step missed our check against measurements. Against 6 measured barriers to the desorption of H₂ from Si, Ge and diamond, and of HCl and HBr from Ge, with zero-point terms added and the lowest of our mechanisms for each, r²SCAN+rVV10 was off by 0.33 eV on average (15% of their mean size), and too high in 4. On the same structures the error was 0.34 eV (15%) in HSE06-D3(BJ), 0.43 eV (19%) in rev-vdW-DF2, 0.49 eV (21%) in RPBE. Of 8 differences over 0.3 eV between those cases, r²SCAN+rVV10 had the right sign in 8, and was off by 0.63 eV (39%) on average. Most of the references rest on desorption peaks with an assumed prefactor, and are uncertain by about 15%. The largest misses, on diamond, are each for one mechanism. RPBE has no dispersion term, so can put a state that dispersion binds, as it does a large adsorbed molecule, far too high. The methods' agreement is therefore also counted without it."], "members": [{"member": "at two neighbouring top atoms (Ge–CH₃ and Ge–H)", "note": "Its own record lists a doubt.", "r²SCAN+rVV10": 1.42, "HSE06-D3(BJ)": 1.48, "rev-vdW-DF2": 1.37, "RPBE": 0.97}, {"member": "at two neighbouring top atoms (Si–CH₃ and Ge–H)", "note": "Its own record lists a doubt.", "r²SCAN+rVV10": 1.84, "HSE06-D3(BJ)": 1.87, "rev-vdW-DF2": 1.81, "RPBE": 1.39}], "agreement": {"margin": 0.03, "all methods but RPBE": {"on_each_member's_sign": {"agree": 2, "disagree": 0}, "on_each_pair's_order": {"agree": 1, "disagree": 0}}, "all methods": {"on_each_member's_sign": {"agree": 2, "disagree": 0}, "on_each_pair's_order": {"agree": 1, "disagree": 0}}, "HSE06-D3(BJ) against r²SCAN+rVV10": {"on_each_member's_sign": {"agree": 2, "disagree": 0}, "on_each_pair's_order": {"agree": 1, "disagree": 0}, "mean_difference": 0.045, "mean_absolute_difference_as_percent_of_the_mean_size": 2.8, "mean_absolute_difference_in_changes_between_members_as_percent_of_their_mean_size": 7.1}, "rev-vdW-DF2 against r²SCAN+rVV10": {"on_each_member's_sign": {"agree": 2, "disagree": 0}, "on_each_pair's_order": {"agree": 1, "disagree": 0}, "mean_difference": -0.04, "mean_absolute_difference_as_percent_of_the_mean_size": 2.5, "mean_absolute_difference_in_changes_between_members_as_percent_of_their_mean_size": 4.8}, "RPBE against r²SCAN+rVV10": {"on_each_member's_sign": {"agree": 2, "disagree": 0}, "on_each_pair's_order": {"agree": 1, "disagree": 0}, "mean_difference": -0.45, "mean_absolute_difference_as_percent_of_the_mean_size": 27.6, "mean_absolute_difference_in_changes_between_members_as_percent_of_their_mean_size": 0.0}}}]}